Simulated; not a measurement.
{"formula": "C5H7AgO2", "space_group": "P2_1/c", "property": "relaxed structure and formation energy", "method": {"name": "r²SCAN+rVV10", "program": "dft", "known_error": "On molecular and organic crystals with hydrogen in our tests, none with a Hubbard U, it put 14 formation energies 0.1 eV per atom below their measured enthalpies, and made volumes 5% too small, on average. Its competing phases and elements may have used any of our builds. Put on one zero, their energies agreed within 0.13 meV per atom in nine of ten, but about one magnetic run in fifty ended in another state."}, "notes": ["The hull is built from a list of measured and predicted phases of these elements, in the same method. Most of those were relaxed by a learned potential and then loosely by DFT, which in a few left the potential's cell as it was.", "In our tests the cohesive energies of 22 transition metals missed by 0.4 eV per atom on average, and a compound carries its elements' errors in proportion.", "The formation energy leaves out zero-point energy, which matters with so much hydrogen.", "An organic compound can lie far above the hull and still keep, since its bonds change only over high barriers.", "The groups are judged by their atoms' distances, and leave out bonds to metals.", "A label such as H1 counts that element's sites, in the structure's order.", "The formation energy is relative to fcc Ag, H₂ molecules, graphite and O₂ molecules.", "Our list of phases has no other structure of this formula, so none was compared.", "r²SCAN+rVV10 puts Cu's and Ag's filled d levels too high, so such a compound's gap is typically 0.6 to 1.1 eV too narrow, and can close."], "values": {"formation_energy_eV_per_atom": -0.304, "energy_above_hull_meV_per_atom": 188, "cohesive_energy_eV_per_atom": 4.55, "band_gap_eV": 2.78, "gap_is_direct": false, "least_direct_gap_eV": 2.84, "density_g_per_cm3": 2.64, "volume_Å3_per_atom": 8.69, "magnetic_order": "none", "covalent_groups_of_non_metals_per_formula_unit": {"C5H7O2": 1}, "dimensions_of_bonding": 2, "is_polar": false, "nearest_neighbours_Å": {"H–C": 1.09, "C–O": 1.26, "C–C": 1.35, "Ag–O": 2.22}, "neighbours": {"Ag": "3 O (1 at 2.22, 1 at 2.23 and 1 at 2.47 Å), 2 C at 2.63 and 2.84 Å and 1 Ag at 2.80 Å [2 more C at 3.08 to 3.10 Å]", "H1, H2, H3, H4, H5, H6 and H7": "1 C at 1.09 to 1.10 Å", "C1": "2 O at 1.26 and 1.28 Å (125° apart) and 1 C at 1.50 Å", "C2": "1 H at 1.09 Å, 2 C at 1.35 and 1.49 Å (C–C–C 127°) and 1 Ag at 2.63 Å", "C3": "3 C (1 at 1.35 and 2 at 1.50 Å) and 1 Ag at 2.84 Å", "C4 and C5": "3 H at 1.09 to 1.10 Å and 1 C at 1.49 to 1.50 Å", "O1": "1 C at 1.26 Å and 1 Ag at 2.23 Å (C–O–Ag 122°)", "O2": "1 C at 1.28 Å and 2 Ag at 2.22 and 2.47 Å"}, "lowest_mixture_of_other_formulas": [{"formula": "H2O", "space_group": "R-3", "share_of_atoms": 0.4, "formation_energy_eV_per_atom": -1.067, "structure_is_from": "the Materials Project"}, {"formula": "C", "share_of_atoms": 0.283}, {"formula": "CH4", "space_group": "I-43m", "share_of_atoms": 0.25, "formation_energy_eV_per_atom": -0.258, "structure_is_from": "the Materials Project"}, {"formula": "Ag", "share_of_atoms": 0.067}], "energy_above_that_mixture_meV_per_atom": 188}, "structure": {"cell": {"a": 10.051, "b": 8.807, "c": 5.892, "beta": 91.57}, "sites": [["Ag", "4e", 0.0691, 0.1231, 0.4109], ["H", "4e", 0.1577, 0.659, 0.7484], ["H", "4e", 0.2819, 0.6414, 0.1062], ["H", "4e", 0.3265, 0.2475, 0.0626], ["H", "4e", 0.388, 0.4968, 1.0056], ["H", "4e", 0.4076, 0.6874, 0.9179], ["H", "4e", 0.417, 0.1121, 0.911], ["H", "4e", 0.4362, 0.1218, 0.2099], ["C", "4e", 0.1539, 0.0141, 0.894], ["C", "4e", 0.2394, 0.5784, 0.7621], ["C", "4e", 0.253, 0.0201, 0.0886], ["C", "4e", 0.3341, 0.6001, 0.9589], ["C", "4e", 0.3645, 0.1313, 0.0685], ["O", "4e", 0.0867, 0.6049, 0.3638], ["O", "4e", 0.149, 0.1307, 0.7656]], "relaxed_in": "r²SCAN+rVV10", "before_relaxation": {"source": "a measured one from the Crystallography Open Database", "space_group": "P2_1/c", "cell": {"a": 10.292, "b": 8.956, "c": 5.965, "beta": 91.51}, "sites": [["Ag", "4e", 0.0598, 0.1324, 0.4187], ["H", "4e", 0.1753, 0.6423, 0.7622], ["H", "4e", 0.2888, 0.6339, 0.0649], ["H", "4e", 0.3229, 0.229, 0.0508], ["H", "4e", 0.377, 0.5072, 0.9703], ["H", "4e", 0.3983, 0.6733, 0.8971], ["H", "4e", 0.4035, 0.1108, 0.9193], ["H", "4e", 0.4168, 0.1198, 0.1814], ["C", "4e", 0.1495, 0.0135, 0.8882], ["C", "4e", 0.2404, 0.5789, 0.7433], ["C", "4e", 0.2492, 0.0191, 0.0748], ["C", "4e", 0.3346, 0.6002, 0.9362], ["C", "4e", 0.3579, 0.1296, 0.0548], ["O", "4e", 0.0871, 0.6039, 0.3542], ["O", "4e", 0.1429, 0.1291, 0.763]]}}, "measured": ["Measured at an unlisted temperature: a = 10.292 Å, b = 8.956 Å, c = 5.965 Å and β = 91.51° (Edwards et al., Journal of Materials Chemistry, 2003; COD 7204545). The relaxed volume is 5.1% smaller. In the measured cell, the relaxed fractional coordinates put every atom but H within 0.14 Å of its measured place, and every H within 0.27 Å. A measured place of H is often rough, above all where it was found with X-rays, which hardly see H and put it too near the atom that it is bonded to."], "notes_on_the_results": {"notes": ["DFT reaches this structure both by itself and after a learned potential has taken the relaxation's first steps. No distortion of lower symmetry was looked for, except any that an order of spins or orbitals brings, so the crystal may be unstable against one.", "Its volume ends 5% smaller than in the measured structure from which it began. The calculation leaves out thermal and zero-point expansion.", "Through its 3 O, Ag shares corners with 2 Ag (Ag–O–Ag 104°). That count leaves out C.", "The strongest bonds, judged by their lengths, form layers, and the shortest contact between those is H–H at 2.26 Å. Between atoms other than H it is C–C at 3.68 Å.", "No moments survive from a start with parallel spins.", "The band gap is indirect, from a point near k = (0.01, 0, 0.29) to a point near k = (0.09, 0.04, 0.48). At their nearest, the two edges' k-points lie 0.21 Å⁻¹ apart. The least direct gap lies at a point near k = (0, 0.04, 0.39). Here k is in the reciprocal axes of the conventional cell."]}, "run_times": {"relaxation_and_ground_state": ["The learned potential PET-MAD, first guess at the structure, which DFT may not use (60 atoms): 29 s on 4 vCPUs (AMD EPYC).", "r²SCAN+rVV10 single point, 2 runs (60 atoms, 24 k-points, spin-polarised): 16 to 17 s each on 16 vCPUs (AMD EPYC).", "r²SCAN+rVV10 relaxation, 4 runs (60 atoms): from 14 s (12 k-points, 8 steps) to 52 s (24 k-points, 15 steps) on 16 vCPUs (AMD EPYC), summing to 1.8 min.", "r²SCAN+rVV10 single point with band energies, 3 runs (60 atoms, 24 k-points): from 15 s (bands at 35 k-points) to 21 s (bands at 57 k-points) on 16 vCPUs (AMD EPYC), summing to 53 s.", "Together these used 53 vCPU-minutes."]}}